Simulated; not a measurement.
{"formula": "Li(O2)4", "space_group": "R-3m", "property": "lattice thermal conductivity", "of": {"temperature_K": 300}, "method": {"name": "the phonons' Boltzmann equation with three-phonon, four-phonon and isotope scattering but none by electrons or spins, and wave-like tunnelling between branches, on forces from r²SCAN", "program": "The DFT code, phono3py 4.13 and FourPhonon 1.3, with our own scripts for the force constants", "known_error": "Our test against measurement left out runs that failed such a check."}, "notes": ["An element's sites are numbered in the order in which the structure lists them.", "The supercells' electrons are smeared by 0.2 eV, which weakens any anomaly that comes from the Fermi surface.", "Wavevectors q are in the reciprocal axes of the conventional cell.", "The remaining notes are on the crystal's structure and ground state.", "r²SCAN can give a metal moments that are too large, or that the real one lacks, and can choose the wrong order."], "caution": "Some of these results are doubtful; see the notes after them.", "values": {"conductivity_W_per_m_K": null}, "structure": {"cell": {"a": 5.764, "c": 11.387}, "sites": [["Li", "3a", 0, 0, 0], ["O", "6c", 0, 0, 0.4472], ["O", "18h", 0.1661, 0.8339, 0.7789]], "relaxed_in": "r²SCAN", "starting_structure": "a calculated one from the Materials Project"}, "ground_state": {"method": "r²SCAN", "program": "dft", "energy_above_hull_meV_per_atom": 56, "magnetic_order": "ferrimagnetic", "kind_of_order_is_decided_in_this_method": false}, "notes_on_the_results": {"notes": ["The conductivity isn't settled, since the fitted force constants miss the harmonic forces by 12.6%, where the limit is 5%. That is a failure of the fit, which in a magnet or a metal can come of the electrons changing their state as the atoms move.", "The fitted force constants miss the cubic forces by 25.7%, where the limit is 25%. That is a failure of the fit, which in a magnet or a metal can come of the electrons changing their state as the atoms move. Its phonons' widths are on average 48.7% of their frequencies, counting none as over 100%, where we trust this perturbation theory only up to 8%. Without four-phonon scattering, whose calculated rates are unsure once they are so high, the mean width would be 17.1%. The solution itself came to 1.07 W/(m K), as a mean over directions. That and the figures below may be far off, and count as no values. In our tests, crystals that were too anharmonic mostly came out at 0.4 to 0.9 times their measured conductivities, but CuI at 4 times. The force constants were fitted to the forces in 90 randomly displaced supercells, without the long-range forces of Born charges, which need a gap.", "By direction, the solution came to 0.34 W/(m K) in the plane of a and b, and 2.54 along c.", "The forces are those of the ferrimagnetic state that was calculated, at 0 K. Heat that the spins carry is left out, and so is their scattering of phonons. That scattering would lower the lattice's part, above all where the spins are disordered. In r²SCAN the crystal has no gap, or one of under 0.1 eV. Heat that electrons carry, which is most of a good metal's, is left out, and so is their scattering of phonons. In our test, InAs, InSb and black phosphorus, whose calculated gaps are under 0.1 eV, came within 13% of their measured conductivities. Cu, TiC and θ-TaN came within 15% of the lattice's part in published calculations that have that scattering, but W was 4 times as high. Al was about 2 to 3.5 times as high as published even without it. TiN, HfN, TaC and NbC, which were checked for their high values, were 4 to 9 times as high as published lattice parts.", "The heat capacity is 2.73 MJ/(m³ K). In displacements as large as classical thermal motion's, the cubic forces are 21% of the harmonic ones. The strongest bonds set that figure, which says little of a loosely held atom. Over all the modes, most of which carry little heat, the phonons' widths are on average 48.7% of their frequencies, and would be 17.1% without four-phonon scattering. Four-phonon collisions make 38% of the scattering of those that carry the heat.", "Half of the heat is carried by phonons below 51 cm⁻¹, and nine tenths below 162, in a spectrum that reaches 1568 and whose widest gap runs from 388 to 1302. Half is carried by free paths of over 0.82 nm, in modes that hold 1.2% of the heat capacity. Half is carried by phonons that are faster than 2.1 km/s, and half by those that live longer than 0.35 ps. These medians follow whichever modes still carry the heat, so more scattering can raise them. Those figures are of the mean over directions. In the worst one, half of the heat is carried by modes that hold 1.2% of the heat capacity, and the carriers' velocities have a median component that way of 1.2 km/s, and their lifetimes a median of 0.26 ps. In the best, those are 0.53%, 1.8 km/s and 0.49 ps.", "By frequency, in steps of 25 cm⁻¹ from zero, the shares of the heat are 14, 35, 17, 10, 7, 4, 6, 2 and 0%, with 5% above 225. By branch, counted from the lowest at each wavevector, the first 6 carry 19, 26, 21, 4, 4 and 4%, and the other 21 together 23%.", "These are the 8 modes with the largest shares of the heat on this mesh of 1,215 wavevectors, each with its number of equivalent wavevectors, its frequency, speed and lifetime, and their joint share: branch 3 at q = (1/9, 0, 0), ×6, 27 cm⁻¹, 3.5 km/s, 1.9 ps, 4.7%; branch 3 at q = (0, 1/9, 1/5), ×6, 37 cm⁻¹, 4.1 km/s, 1.2 ps, 3.2%; branch 1 at q = (0, 0, 1/5), ×2, 15 cm⁻¹, 2.6 km/s, 9.1 ps, 3.2%; branch 2 at q = (0, 0, 1/5), ×2, 15 cm⁻¹, 2.6 km/s, 9.1 ps, 3.2%; branch 3 at q = (0, 0, 1/5), ×2, 28 cm⁻¹, 4.7 km/s, 2.5 ps, 3.0%; branch 1 at q = (1/9, 0, 1/5), ×6, 24 cm⁻¹, 2.5 km/s, 2.6 ps, 2.5%; branch 3 at q = (1/9, 0, 1/5), ×6, 36 cm⁻¹, 3.6 km/s, 1.2 ps, 2.5%; branch 2 at q = (0, 1/9, 1/5), ×6, 29 cm⁻¹, 2.9 km/s, 1.8 ps, 2.5%. The modes nearest Γ also stand for the longer waves that the mesh misses, so their shares, and those of the lowest frequencies, depend on the mesh. The four-phonon rates are sampled at random, so the lifetime and share of a mode that is scattered mostly that way can be far off.", "It would be 19% higher without four-phonon scattering, the same with one isotope of each element, and the same by relaxation times. Tunnelling between modes gives 83% of it, or 0.89 W/(m K), which is left out of the shares of the heat above. Our own correction for the longest sound waves, which phono3py's mesh samples poorly, gives 2% of the conductivity. In grains of 100 nm, whose walls scatter every phonon, it is 1.06 W/(m K), or 99% as much. That includes 0.89 W/(m K) of tunnelling, which was calculated again with the walls' scattering added to the modes' widths. Of the heat in those grains, tunnelling aside, half is carried below 53 cm⁻¹ and nine tenths below 165, and the lowest three branches carry 65%. With tunnelling, the conductivity within such a grain is 0.33 W/(m K) along a, 0.33 along b and 2.52 along c. Tunnelling isn't calculated again for the mean values without four-phonon scattering and with one isotope of each element, but is held at 0.89 W/(m K).", "By the fitted force constants, the lowest optical mode at Γ is 68 cm⁻¹, moving the atoms mostly perpendicular to c, with 100% of its kinetic energy on O (100% on O2); and the lowest mode of the waves that double the cell, at q = (0, 0, 3/2), is 53 cm⁻¹, moving the atoms mostly perpendicular to c, with 100% of its kinetic energy on O (100% on O2). A mode can be low because its atoms are heavy, so these shares needn't show which atom is held most loosely.", "At 300 K its phonons are strongly damped. Heat then also shifts their frequencies, which is left out, and can change the value by a third or more. The widths and the four-phonon share may be too high, and the conductivity too low, since the crystal has stiff bonds, with phonons up to 1568 cm⁻¹, and where such bonds swing, as in a molecular ion, this method can overstate four-phonon scattering.", "A separate calculation of its harmonic spectrum, by frozen waves, found no imaginary mode at its own wavevectors.", "The remaining notes are on the crystal's structure and ground state.", "The crystal's relaxation moved far from the starting structure.", "The crystal's relaxation began in space group C2 with 9 atoms in the primitive cell, and ended within 0.03 Å of the higher symmetry of space group R-3m.", "The magnetic order is undecided, since the lowest states are too close to rank with confidence.", "The crystal's O₂ or O₃ groups have unpaired electrons, which r²SCAN spreads into a band. The superoxides of K, Rb and Cs are really insulators (Kováčik et al., 2012, arXiv:1206.1423), and this crystal may well be one too."]}, "run_times": {"this_property": ["Drawing of randomly displaced supercells: 2 s on 4 vCPUs (AMD EPYC).", "r²SCAN single point, 104 runs (spin-polarised): from 10 s (27 atoms, 50 k-points) to 42 s (36 atoms, 50 k-points) on 16 vCPUs, summing to 40 min.", "phono3py and FourPhonon, phonon Boltzmann transport with three-phonon scattering and randomly sampled four-phonon processes, after a fit of force constants to given forces (9 atoms, 1,215 three-phonon q-points): 2.5 min on 16 vCPUs (Intel Xeon).", "Together these used 11 vCPU-hours."]}}